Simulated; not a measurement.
{"formula": "BaPdIn2", "space_group": "Cmcm", "property": "orbital make-up of the electronic states", "method": {"name": "r²SCAN, with Löwdin's projections of the states", "program": "our DFT code", "known_error": "In our tests on 61 crystals, our DFT code and VASP agreed within 0.05 eV on a centre and 1 point on a share nine times in ten, but another choice of orbitals often changes a share by 10 to 60% of itself, and typically moves a centre by 0.1 eV, or by 0.3 for an early metal's d and 0.7 for a metal's p."}, "notes": ["Our DFT code projects the states on free atoms' orbitals, made orthogonal by Löwdin's method, and our own script averages over energy, so counts and shares are approximate.", "A shell's centre is the mean energy of the middle 80% of its filled states, over all its element's atoms, and its marks are the means around their 10% and 90% points. Its count includes its share of the bonds, so a formally empty shell has one too.", "Energies are from the Fermi level, and states are counted down to −12 eV, or −17 for Ba 5p, In 5s and In 5p. A shell may have gaps between its marks, so its centre is a mean and needn't be a level. Weight in a distant band can pull a mark far out, and the centre too.", "Densities of states are of both spins, and are converged to about 5%, except beside narrow peaks and in dips. Those at the Fermi level are averaged over about 0.1 eV, so beside a steep edge they take in its tail.", "The rest of the states lies in shells that aren't named, such as most elements' outer s, or in no orbital, as between the atoms. Most metals' empty p shells aren't projected on, so their neighbours' counts and shares take in part of that weight.", "The empty d shell of Ba is projected on for the shares, and not for the counts.", "The d shell of Ba is wide enough to take in part of the neighbours' states, so its weight at the Fermi level can be too high.", "These states are calculated without spin–orbit coupling, which would split Ba 5p and In 5p."], "structure": {"cell": {"a": 4.571, "b": 11.886, "c": 8.051}, "sites": [["Ba", "4c", 0, 0.0471, 0.25], ["Pd", "4c", 0, 0.7756, 0.25], ["In", "8f", 0, 0.3315, 0.0575]], "relaxed_in": "r²SCAN", "starting_structure": "a calculated one from the Materials Project"}, "values": {"filled_shells": {"Ba 5p": {"electrons_per_atom": 5.9, "centre_eV": -14.0, "lower_mark_eV": -14.3, "upper_mark_eV": -13.6}, "Pd 4d": {"electrons_per_atom": 9.4, "centre_eV": -3.08, "lower_mark_eV": -4.1, "upper_mark_eV": -2.1}, "In 5s": {"electrons_per_atom": 1.3, "centre_eV": -5.46, "lower_mark_eV": -7.6, "upper_mark_eV": -1.5}, "In 5p": {"electrons_per_atom": 2.3, "centre_eV": -2.41, "lower_mark_eV": -7.0, "upper_mark_eV": -0.4}}, "states_at_the_fermi_level_per_eV_per_atom": 0.43, "mean_states_per_eV_per_atom_in_ranges_from_the_fermi_level": {"−1.5 to 0 eV": 0.48, "−0.3 to 0 eV": 0.42, "0 to 0.3 eV": 0.5, "0 to 1.5 eV": 0.46}, "shares_at_the_fermi_level_percent": {"In 5p": 55, "Ba 5d": 22, "Pd 4d": 10, "In 5s": 7, "the rest": 7}, "states_at_the_fermi_level_per_eV_per_atom_of_its_element": {"Ba 5d": 0.38, "Pd 4d": 0.17, "In 5s": 0.058, "In 5p": 0.47}}, "ground_state": {"method": "r²SCAN", "program": "our DFT code", "energy_above_hull_meV_per_atom": 0, "magnetic_order": "none"}, "notes_on_the_results": {"notes": ["Within 1.5 eV of the Fermi level the density of states, per eV and atom and averaged over about 0.1 eV, is highest (0.56) at −0.90 eV. Within 1.5 eV of the Fermi level it is lowest (0.37) at +0.95 eV."]}, "run_times": {"this_property": ["Our DFT code, r²SCAN single point with density of states, 2 runs (8 atoms, 320 k-points, 2,048-point k-mesh for the density of states): 24 to 40 s each on 16 vCPUs (AMD EPYC).", "Of these, the runs added for the analysis of the shells (methods run: r²SCAN) used 6.4 vCPU-minutes.", "Of these, the runs added for the analysis of the Fermi level (methods run: r²SCAN) used 11 vCPU-minutes.", "A calculation may also rest on runs that weren't added for it."]}}